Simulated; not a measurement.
{"formula": "Ta4NiP", "space_group": "P4/mcc", "property": "electron–phonon coupling and superconductivity", "method": {"name": "Harmonic phonons and their coupling to the electrons by linear response in PBEsol, with spin–orbit coupling, and then the isotropic Eliashberg equations, with an assumed μ* of 0.13, the conventional value (arXiv:cond-mat/9604124), which we take at the phonons' root mean square energy", "program": "dft", "known_error": "In our tests on 11 heavy superconductors it gave 0.4 to 3.4 times the measured transition temperatures, and typically 0.8 times."}, "notes": ["The mesh of phonons stands for a supercell 12 Å wide. The electrons' smearing of 0.4 eV, with which the phonons were calculated, can hide a weak charge-density wave. For the sums over the Fermi surface, the phonons and their coupling were interpolated onto a much denser mesh.", "Our own script gets the gap at 0 K, which is Δ and not 2Δ, from the isotropic transition by Mitrović's fit, the coherence length from that gap, and the penetration depth from λ and the plasma energy, as means over directions for a crystal without defects.", "It's in PBEsol since we don't run r²SCAN's linear response with spin–orbit coupling.", "The remaining notes are on the crystal's structure and ground state.", "A real form can lie above another if it is made at high pressure or temperature. DFT can also misrank two forms, as r²SCAN puts rutile above anatase, and hcp Co above bcc."], "caution": "Some of these results are doubtful; see the notes after them.", "structure": {"cell": {"a": 6.13, "c": 4.923}, "sites": [["Ta", "8m", 0.1612, 0.3365, 0], ["Ni", "2a", 0, 0, 0.25], ["P", "2c", 0.5, 0.5, 0.25]], "relaxed_in": "r²SCAN", "starting_structure": "a calculated one from the Materials Project"}, "values": {"electron_phonon_coupling_lambda": 0.55, "lambda_by_the_element_that_moves": {"Ta": 0.45, "Ni": 0.05, "P": 0.05}, "three_lowest_branches_share_of_lambda_percent": 14, "most_strongly_coupled_share_of_the_zone_that_gives_half_of_lambda_percent": 48, "superconducting_temperature_K": 1.9, "superconducting_temperature_at_other_mu_star_K": {"0.10": 3.0, "0.16": 1.1}, "superconducting_temperature_anisotropic_K": 2.1, "superconducting_temperature_by_mcmillans_formula_K": 2.1, "superconducting_temperature_by_allen_and_dynes_formula_K": 2.2, "superconducting_gap_meV": 0.29, "gap_spread_percent": 30, "london_penetration_depth_nm": 87, "coherence_length_nm": 110, "sommerfeld_coefficient_with_phonon_enhancement_mJ_per_K2_per_mol_of_formula_units": 18, "states_of_both_spins_at_fermi_level_per_eV_per_atom": 0.81, "plasma_energy_eV": 2.8, "root_mean_square_fermi_speed_1e6_m_per_s": 0.24, "coupling_weighted_logarithmic_mean_phonon_energy_meV": 16, "coupling_weighted_root_mean_square_phonon_energy_meV": 20, "lambda_times_mean_square_phonon_energy_meV2": 230, "phonon_energy_below_which_half_of_lambda_lies_meV": 15, "highest_phonon_energy_meV": 49}, "ground_state": {"method": "r²SCAN", "program": "dft", "energy_above_hull_meV_per_atom": 129, "magnetic_order": "none"}, "notes_on_the_results": {"notes": ["The values aren't for the structure given, but for the one to which it relaxes again in PBEsol without spin–orbit coupling, where its volume is 1.5% smaller.", "The density of states is averaged over much less than 0.1 eV, and a mean over that range differs from it.", "The anisotropic transition temperature is from equations that let the gap vary over the Fermi surface, and follow the density of states away from the Fermi level. At a quarter of that temperature, the middle 90% of the states at the Fermi level have gaps of 0.27 to 0.37 meV, a spread of 30% of their mean.", "With an eighth of the points on the mesh for the Fermi surface, λ comes out within 1%, and the transition within 0.1 K. The full mesh's density of states is within 3% of the converged one. The phonons' own mesh wasn't refined. At q = (0.5, 0, 0) and q = (0.5, 0, 0.5) in the reciprocal axes of the cell that is given, where a distortion would double the primitive cell, the phonons are merely interpolated, so an instability there could be missed.", "The remaining notes are on the crystal's structure and ground state.", "The crystal lies 129 meV per atom above another structure of this formula, one from our own calculations in space group P4/nbm."]}, "run_times": {"this_property": ["PBEsol single point, 2 runs (12 atoms): 8 s (48 k-points) and 11 s (448 k-points) on 4 vCPUs (Intel Xeon).", "PBEsol relaxation (12 atoms, 200 k-points, 6 steps): 18 s on 4 vCPUs (Intel Xeon).", "PBEsol+SOC DFPT electron–phonon coupling with its ground state, Boltzmann resistivity and Eliashberg equations (12 atoms, 216 k-points, 8-point q-mesh, 4,096-point fine k- and q-mesh): 3.8 h on 60 vCPUs (Intel Xeon).", "Together these used 229 vCPU-hours."]}}